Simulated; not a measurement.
{"formula": "Cs2LaNdSe4", "space_group": "P2/m", "property": "Bader charges", "method": {"name": "r²SCAN+rVV10, with Bader's analysis of the density", "program": "our DFT code", "known_error": "In our tests on ten compounds of lanthanides with 4f in the core, our DFT code's charge on the lanthanide was 0.03 to 0.08 e higher than VASP's, and no other element's differed by more."}, "notes": ["A Bader charge is not an oxidation state: in a salt it's usually smaller, and in an alloy it also counts how the atoms share the space.", "Our own script averages the atoms' charges, and gives any maximum of the density on a bond between two like atoms of a non-metal or metalloid to those atoms.", "The remaining notes are on the crystal's structure and ground state.", "Nd is calculated as trivalent, with its 4f electrons held in the core, so their moment and levels are left out. Its PAW file is pslibrary's, regenerated with an added f projector that was set by agreement with VASP.", "The gap in r²SCAN+rVV10 is usually too narrow, but the 4f levels that are left out, above all Pr's and Tb's, can really lie inside a wide gap, and make the real one narrower still."], "values": {"mean_charges_e": {"Cs": 0.77, "La": 1.86, "Nd": 1.9, "Se": -1.33}, "mean_basin_volumes_Å3": {"Cs": 38.6, "La": 22.4, "Nd": 20.5, "Se": 39.9}}, "structure": {"cell": {"a": 7.625, "b": 4.402, "c": 8.711, "beta": 106.95}, "sites": [["Cs", "1a", 0, 0, 0], ["Cs", "1e", 0.5, 0.5, 0], ["La", "1f", 0, 0.5, 0.5], ["Nd", "1g", 0.5, 0, 0.5], ["Se", "2m", 0.235, 0, 0.6932], ["Se", "2n", 0.2729, 0.5, 0.3077]], "relaxed_in": "r²SCAN+rVV10", "starting_structure": "a calculated one from the Alexandria database"}, "ground_state": {"method": "r²SCAN+rVV10", "program": "our DFT code", "energy_above_hull_meV_per_atom": 2, "magnetic_order_without_4f_moments": "none"}, "run_times": {"this_property": ["Our DFT code, r²SCAN+rVV10 single point with Bader charges (8 atoms, 140 k-points): 50 s on 4 vCPUs (Intel Xeon)."]}}